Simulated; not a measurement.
{"formula": "HfTi2C3", "space_group": "P-3m1", "property": "band gap", "method": {"name": "HSE06, without phonons or spin–orbit coupling", "program": "dft", "known_error": "In our tests HSE06 closed several narrow gaps, of up to 0.3 eV, and an optical one of 0.75 eV. A zero can also be false where the real crystal has a lower symmetry."}, "structure": {"cell": {"a": 3.144, "c": 7.669}, "sites": [["Hf", "1a", 0, 0, 0], ["Ti", "2d", "1/3", "2/3", 0.3393], ["C", "1b", 0, 0, 0.5], ["C", "2d", "1/3", "2/3", 0.8221]], "relaxed_in": "r²SCAN", "starting_structure": "a calculated one from the Open Quantum Materials Database"}, "values": {"band_gap_eV": 0.0}, "ground_state": {"method": "r²SCAN", "program": "dft", "energy_above_hull_meV_per_atom": 43, "band_gap_eV": 0.0, "band_gap_with_spin_orbit_eV": 0.0, "magnetic_order": "none"}, "run_times": {"this_property": ["HSE06 single point with band energies (6 atoms, 243 k-points, bands at 4 k-points): 14 s on 16 vCPUs (AMD EPYC)."]}}